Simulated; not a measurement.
{"formula": "SmBiW2O9", "space_group": "Pnma", "property": "relaxed structure and ground state", "method": {"name": "r²SCAN0", "program": "our DFT code", "in_general": "The crystal is relaxed with density functional theory in our DFT code, a plane-wave PAW code, using r²SCAN0, a hybrid of r²SCAN with a quarter of exact exchange, with spin. DFT starts from a learned potential's guess (PET-MAD or PET-OMat) where that lies near the starting structure, and from the starting structure too where the guess goes far. A few collinear magnetic orders are tried wherever a moment survives, and the relaxation keeps the starting symmetry unless such an order lowers it. All this is at 0 K, for perfectly ordered crystals, without zero-point energy, spin–orbit coupling, a Hubbard U or long-range dispersion forces. Here r²SCAN relaxes each crystal first and searches its magnetic orders. r²SCAN0 then relaxes it again on a coarser k-mesh, and its energy is corrected to the usual mesh by the change that r²SCAN shows between the two. In HSE06, where we tested it, that leaves an error of about 2 meV per atom in an insulator, and up to 20 in a metal. Where both functionals give a crystal no moments and a gap of over 0.15 eV, and r²SCAN shows that the coarser mesh displaces its structure, that is corrected in the same way.", "caveats": ["Sm's empty 4f level may really lie below the conduction band, and narrow the gap.", "Holding 4f in the core can leave false steps in formation energy against La and Lu, which keep it in the valence. We haven't measured them in r²SCAN0. A frozen 4f shell overstates the lanthanides' contraction. In our r²SCAN tests against measured cells, insulators' volumes were typically 2% too large with Pr or Nd and 1 to 2% too small with Dy to Tm, against 0.5% too large with Y, La or Lu.", "Spin–orbit coupling, which is left out, may narrow this gap. In our tests on 266 insulators with bismuth, pooled over methods from PBE and r²SCAN to hybrids and G₀W₀, it took 0.45 eV off the gap in the median, and up to 1.7.", "Our PAW files hold the 4f electrons of Sm in the core, as those of a trivalent ion, so its 4f moments and levels are left out unless a method treats that shell by name."]}, "notes": ["Sm is calculated as trivalent, with its 4f electrons held in the core, so their moment and levels are left out. Its PAW file is pslibrary's, regenerated by Quantum ESPRESSO 7.5's atomic code with an added f projector that was set by agreement with VASP."], "structure": {"cell": {"a": 32.251, "b": 5.637, "c": 3.992}, "sites": [["Sm", "4c", 0.1668, 0.25, 0.2305], ["Bi", "4c", 0.0274, 0.25, 0.8123], ["W", "4c", 0.2938, 0.25, 0.2952], ["W", "4c", 0.4223, 0.25, 0.7947], ["O", "4c", 0.2402, 0.25, 0.2214], ["O", "4c", 0.2978, 0.25, 0.7371], ["O", "4c", 0.4281, 0.25, 0.2359], ["O", "8d", 0.0281, 0.5242, 0.2293], ["O", "8d", 0.111, 0.5049, 0.2305], ["O", "8d", 0.179, 0.023, 0.726]], "relaxed_in": "r²SCAN0", "starting_structure": "a measured one from the Crystallography Open Database", "before_relaxation": {"space_group": "Pnma", "cell": {"a": 32.38, "b": 5.664, "c": 3.996}, "sites": [["Sm", "4c", 0.1665, 0.25, 0.236], ["Bi", "4c", 0.0275, 0.25, 0.7956], ["W", "4c", 0.294, 0.25, 0.3001], ["W", "4c", 0.4223, 0.25, 0.7982], ["O", "4c", 0.241, 0.25, 0.225], ["O", "4c", 0.2981, 0.25, 0.74], ["O", "4c", 0.4281, 0.25, 0.238], ["O", "8d", 0.028, 0.5203, 0.2371], ["O", "8d", 0.111, 0.5039, 0.24], ["O", "8d", 0.1787, 0.024, 0.733]]}}, "values": {"volume_Å3_per_atom": 13.96, "density_g_per_cm3": 7.97, "band_gap_eV": 5.47, "least_direct_gap_eV": 5.62, "magnetic_order_without_4f_moments": "none"}, "measured": ["Measured at an unlisted temperature: a = 32.380 Å, b = 5.664 Å and c = 3.996 Å (Li et al., Dalton Transactions, 2011; COD 7016237). The relaxed volume is 1.0% smaller. In the measured cell, the relaxed fractional coordinates put every atom within 0.07 Å of its measured place."], "notes_on_the_results": {"notes": ["Relaxed SmBiW₂O₉: space group Pnma, 52 atoms in the primitive cell, 13.96 Å³ per atom, 7.97 g/cm³", "Neighbours: Sm has 7 O at 2.30 to 2.42 Å [2 more O at 3.04 Å]. Bi has 6 O (2 at 2.20, 2 at 2.27 and 2 at 2.79 Å) [2 more O at 3.18 Å]. W1 has 5 O (4 at 1.75 to 1.79 and 1 at 2.23 Å) [WO₅ trigonal bipyramid]. W2 has 6 O (3 at 1.77, 2 at 2.06 and 1 at 2.24 Å) [WO₆ octahedron, uneven bonds, angles 76 to 103°]. O1 and O5 have 1 W at 1.75 to 1.77 Å and 1 Sm at 2.30 to 2.37 Å. O2 and O3 have 2 W (1 at 1.77 and 1 at 2.23 to 2.24 Å) (169 to 172° apart). O4 has 1 W at 2.06 Å and 3 Bi (1 at 2.20, 1 at 2.27 and 1 at 2.79 Å). O6 has 1 W at 1.79 Å and 2 Sm at 2.39 and 2.42 Å. The shortest Bi–W distance is 3.42 Å, Sm–W 3.55 Å, Bi–Bi 3.65 Å, Sm–Sm 3.99 Å and W–W 3.99 Å.", "DFT ends in this structure both from the starting structure and from a learned potential's guess. Those two relaxations were in r²SCAN, from whose result r²SCAN0 went on.", "Formation energy: −2.450 eV per atom, from rhombohedral Sm (space group R-3m), rhombohedral Bi (space group R-3m), bcc W (space group Im-3m) and O₂ molecules.", "Holding 4f in the core can leave false steps in formation energy against La and Lu, which keep it in the valence. We haven't measured them in r²SCAN0. A frozen 4f shell overstates the lanthanides' contraction. In our r²SCAN tests against measured cells, insulators' volumes were typically 2% too large with Pr or Nd and 1 to 2% too small with Dy to Tm, against 0.5% too large with Y, La or Lu. Sm's empty 4f level may really lie below the conduction band, and narrow the gap.", "Magnetism: no moments. Sm's 4f moment is left out, since its 4f electrons are held in the core.", "r²SCAN had relaxed the crystal to 14.17 Å³ per atom.", "Band gap (r²SCAN0): 5.47 eV, indirect, from a point near k = (0, 0.3, 0) to a point near k = (0, 0, 0.4). The least direct gap is 5.62 eV, at a point near k = (0, 0, 0.44). Spin–orbit coupling, which is left out, may narrow this gap. In our tests on 266 insulators with bismuth, pooled over methods from PBE and r²SCAN to hybrids and G₀W₀, it took 0.45 eV off the gap in the median, and up to 1.7. On this structure r²SCAN's gap is 3.63 eV, from a point near k = (0, 0.33, 0.5) to Γ, and its least direct gap is 3.76 eV. Here k is in the reciprocal axes of the conventional cell."]}, "run_times": {"this_calculation": ["The learned potential PET-OMat, first guess at the structure, which DFT may not use (52 atoms): 18 s on 4 vCPUs (AMD EPYC).", "Our DFT code, r²SCAN single point, 4 runs (52 atoms): from 19 s (20 k-points, spin-polarised) to 25 s (60 k-points) on 16 vCPUs, summing to 92 s.", "Our DFT code, r²SCAN single point (52 atoms, 12 k-points): 18 s on 4 vCPUs (Intel Xeon).", "Our DFT code, r²SCAN relaxation, 2 runs (52 atoms): 25 s (20 k-points, 8 steps) and 30 s (18 k-points, 7 steps) on 16 vCPUs.", "Our DFT code, r²SCAN0 relaxation (52 atoms, 12 k-points, 9 steps): 16 min on 32 vCPUs (AMD EPYC).", "Our DFT code, r²SCAN single point with band energies, 3 runs (52 atoms, 20 k-points): from 16 s (bands at 14 k-points) to 36 s (bands at 32 k-points) on 16 vCPUs, summing to 81 s.", "Our DFT code, r²SCAN0 single point with band energies (52 atoms, 18 k-points, bands at 5 k-points): 13 min on 32 vCPUs (AMD EPYC).", "Together these used 16 vCPU-hours."]}}